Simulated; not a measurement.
{"formula": "Zn3Ta2O8", "space_group": "C2/c", "property": "surface energy and band edges", "of": {"face": "(1 1 0)", "termination": "2 O, with Zn at 0.34 Å beneath it as cut"}, "method": {"name": "r²SCAN on a slab, with HSE06 for the band edges that are marked so", "program": "dft", "known_error": "In our tests on ten faces, ionisation energies were on average 0.4 eV off in HSE06 and 0.8 in r²SCAN, and up to 1.1 and 1.7 too low (MgO), and seven faces' affinities 0.3 and 0.4 eV off on average, and up to 0.9 and 1.2; the surface energy is untested."}, "notes": ["The band edges are the crystal's own, and leave out the face's states in the gap.", "The cut breaks 10.9 Zn–O (1.95 to 2.04 Å) bonds per nm², for the two new faces together.", "The slab is bare and stoichiometric. A learned potential (PET-OMat) chose its cut and starting positions, from which r²SCAN relaxed it, with its middle held. A reconstruction may have been missed.", "The values leave out spin–orbit coupling.", "The remaining notes are on the crystal's structure and ground state.", "In a wide-gap oxide of Ti, V, Nb, Ta, Mo or W, the gap in r²SCAN is typically 0 to 15% below the measured edge of absorption, by our tests."], "values": {"surface_energy_J_per_m2": 0.75, "ionisation_energy_eV": 7.66, "electron_affinity_eV": 3.4, "ionisation_energy_hse06_eV": 8.47, "electron_affinity_hse06_eV": 3.01, "gap_at_face_eV": 4.11, "filled_surface_states_above_valence_top_eV": 0.15, "tensile_surface_stress_averaged_over_directions_N_per_m": -0.2, "outer_atoms_move_out_from_slab_middle_A": {"O": {"least": -0.08, "greatest": 0.03}}}, "structure": {"cell": {"a": 8.865, "b": 8.411, "c": 9.504, "beta": 116.09}, "sites": [["Zn", "4e", 0, 0.2378, 0.25], ["Zn", "8f", 0.1579, 0.4778, 0.9954], ["Ta", "8f", 0.0813, 0.1424, 0.6272], ["O", "8f", 0.0401, 0.1014, 0.1045], ["O", "8f", 0.0547, 0.3639, 0.5905], ["O", "8f", 0.15, 0.1345, 0.8552], ["O", "8f", 0.1968, 0.3767, 0.3548]], "relaxed_in": "r²SCAN", "starting_structure": "a calculated one from the Materials Project", "slab": {"atoms": 78, "thickness_A": 17.3, "surface_cell": {"a": 6.11, "b": 9.5, "gamma": 71.4}}}, "ground_state": {"method": "r²SCAN", "program": "dft", "energy_above_hull_meV_per_atom": 0, "magnetic_order": "none"}, "run_times": {"this_property": ["The learned potential PET-OMat, first guess at the structure, which DFT may not use (26 atoms): 8 s on 4 vCPUs (Intel Xeon).", "The learned potential PET-OMat, screening and relaxations of candidate slabs, 4 runs: from 3.1 min (at most 128 atoms, 1 face) to 13 min (at most 128 atoms, 15 faces) on 16 vCPUs, summing to 24 min.", "r²SCAN relaxation in a fixed cell, 8 runs (cell with vacuum): from 91 s (52 atoms, 6 k-points, 5 steps) to 11 min (156 atoms, 4 k-points, 4 steps) on 16 vCPUs, summing to 34 min.", "r²SCAN single point, 12 runs: from 12 s (52 atoms, 4 k-points, cell with vacuum) to 7.3 min (156 atoms, 9 k-points, cell with vacuum) on 16 vCPUs, summing to 18 min.", "r²SCAN single point, 4 runs: from 12 s (26 atoms, 48 k-points) to 49 s (52 atoms, 4 k-points, cell with vacuum) on 4 vCPUs (AMD EPYC), summing to 1.7 min.", "r²SCAN single point with band energies, 4 runs (cell with vacuum): from 2.1 min (78 atoms, 12 k-points, bands at 17 k-points) to 19 min (156 atoms, 9 k-points, bands at 16 k-points) on 16 vCPUs (AMD EPYC), summing to 25 min.", "r²SCAN single point with band energies, 2 runs (26 atoms, bands at 1 k-point): 10 s (18 k-points) and 13 s (30 k-points) on 4 vCPUs (AMD EPYC).", "HSE06 single point with band energies (26 atoms, 18 k-points, bands at 2 k-points): 1.7 min on 16 vCPUs (AMD EPYC).", "HSE06 single point, 3 runs (52 atoms, 4 k-points, cell with vacuum): 11 to 16 min each on 16 vCPUs (AMD EPYC), summing to 40 min.", "HSE06 single point (104 atoms, 4 k-points, cell with vacuum): 2.5 h on 32 vCPUs (AMD EPYC).", "Together these used 118 vCPU-hours.", "These runs were for 4 cuts of its faces together."]}}